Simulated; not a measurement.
{"formula": "K3AuO", "space_group": "Pm-3m", "property": "effective masses", "method": {"name": "r²SCAN+rVV10 without spin–orbit coupling or phonons, as the bare bands' conductivity masses, averaged over each edge's carriers at 300 K", "program": "The DFT code and BoltzTraP2 26.3.1"}, "notes": ["The distance to the next band is the least at one k-point, among the states within 0.1 eV of the edge.", "Spin–orbit coupling on its heavy atoms can change the masses markedly."], "caution": "Some of these results are doubtful; see the notes after them.", "values": {"electron_mass_mₑ": 0.4, "electron_density_of_states_mass_mₑ": 0.85, "effective_density_of_conduction_states_at_300_K_per_cm3": 2e+19, "conduction_bottom_at": "X", "distance_to_the_next_conduction_band_eV": 2.26, "hole_mass_mₑ": 2.2, "hole_density_of_states_mass_mₑ": 9.1, "effective_density_of_valence_states_at_300_K_per_cm3": 6.8e+20, "valence_top_at": "Γ", "distance_to_the_next_valence_band_eV": 0.0}, "structure": {"cell": {"a": 5.178}, "sites": [["K", "3c", 0, 0.5, 0.5], ["Au", "1a", 0, 0, 0], ["O", "1b", 0.5, 0.5, 0.5]], "relaxed_in": "r²SCAN+rVV10", "starting_structure": "a calculated one from the Open Quantum Materials Database"}, "ground_state": {"method": "r²SCAN+rVV10", "program": "dft", "energy_above_hull_meV_per_atom": 31, "magnetic_order": "none"}, "notes_on_the_results": {"notes": ["Three bands meet at the valence top, to within 5 meV.", "The gap of these bands, 0.64 eV, is well under HSE06's with spin–orbit coupling, 1.38, so their edges may be other states than the real ones, or have other shapes.", "The remaining notes are on the crystal's structure and ground state.", "The crystal's relaxation began in space group I4/mcm with 10 atoms in the primitive cell, and ended within 0.03 Å of the higher symmetry of space group Pm-3m.", "Learned potentials relaxed some other structures of this formula and put them higher, and DFT didn't calculate them, so one may still be lower.", "In our tests on compounds of Rh, Ir, Pd, Pt or Au with oxygen or a halogen, so narrow a gap in r²SCAN+rVV10 was typically 45 to 65% narrower than HSE06's, which may itself be too wide."], "on_the_method": {"known_error": "These bands' gap is far from HSE06's, which our tests don't cover, and a light band's mass can then be off by a factor of two or more."}}, "run_times": {"this_property": ["r²SCAN+rVV10 single point with band energies, 4 runs (5 atoms, 256 k-points): from 9 s (bands at 28 k-points) to 15 s (bands at 169 k-points) on 4 vCPUs (Intel Xeon), summing to 46 s.", "r²SCAN+rVV10 single point with band energies, 3 runs (5 atoms, 256 k-points): from 6 s to 12 s (both of those: bands at 320 k-points) on 16 vCPUs (Intel Xeon), summing to 25 s.", "BoltzTraP2, band interpolation and Boltzmann transport (5 atoms, 4 bands, 534 irreducible k-points): 24 s on 4 vCPUs (AMD EPYC).", "Together these used 11 vCPU-minutes."]}}